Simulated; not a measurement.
{"formula": "Y2CuGe2O8", "space_group": "Cm", "property": "refractive index and optical absorption", "method": {"name": "r²SCAN by independent particles, moved to HSE06's gap, without excitons, local fields, phonons or spin–orbit coupling", "program": "dft", "known_error": "We have no test on magnets, and in our tests on 54 other crystals with direct gaps over 1.2 eV, it missed the refractive index measured below the gap by 3% on average."}, "notes": ["The onsets share the error of HSE06's gap. In our tests on nine magnetic oxides of copper, HSE06's gap was always wider than the measured one, by 1.4 eV on average.", "The remaining notes are on the crystal's structure and ground state.", "r²SCAN can choose the wrong magnetic order, or give one to a crystal that really has none."], "caution": "Some of these results are doubtful; see the notes after them.", "structure": {"cell": {"a": 9.492, "b": 14.992, "c": 5.098, "beta": 121.46}, "sites": [["Y", "4b", 0, 0.1195, 0], ["Y", "4b", 0.002, 0.3798, 0.4851], ["Cu", "4b", 0.2073, 0.2929, 0.1825], ["Ge", "2a", 0.2443, 0, 0.7827], ["Ge", "2a", 0.7389, 0, 0.1855], ["Ge", "4b", 0.2571, 0.2108, 0.7285], ["O", "2a", 0.0705, 0, 0.8203], ["O", "2a", 0.4139, 0, 0.1601], ["O", "2a", 0.5747, 0, 0.7974], ["O", "2a", 0.9156, 0, 0.1536], ["O", "4b", 0.0846, 0.2412, 0.3608], ["O", "4b", 0.2318, 0.406, 0.3882], ["O", "4b", 0.2433, 0.0925, 0.5622], ["O", "4b", 0.2478, 0.1699, 0.0504], ["O", "4b", 0.2541, 0.3282, 0.8822], ["O", "4b", 0.4408, 0.234, 0.7353]], "relaxed_in": "r²SCAN", "starting_structure": "a guess, made by putting other elements into another crystal's structure, and relaxing or resizing it with learned potentials"}, "values": {"refractive_index_at_long_wavelengths": 1.85, "electronic_permittivity": 3.44, "refractive_index_at_589_nm": 1.88, "refractive_index_at_589_nm_by_polarisation": {"at 46° from a": 1.83, "at 15° from c": 1.9, "along b": 1.91}, "birefringence_at_long_wavelengths": 0.077, "birefringence_at_589_nm": 0.086, "abbe_number": 46, "onset_of_direct_absorption_at_1_per_μm_eV": 4.05, "onset_above_band_gap_eV": 0.01, "onset_of_direct_absorption_at_10_per_μm_eV": 4.3, "direct_absorption_at_589_nm_per_μm": 0, "efficiency_of_an_ideal_solar_cell_0.5_μm_thick_by_direct_absorption_percent": 0.0}, "ground_state": {"method": "r²SCAN", "program": "dft", "energy_above_hull_meV_per_atom": 9, "magnetic_order": "antiferromagnetic"}, "notes_on_the_results": {"notes": ["Every transition is moved up by 2.32 eV, which makes the least direct gap 4.03 eV, as in HSE06. That is also its band gap.", "The transition across r²SCAN's least direct gap is forbidden or nearly so: its Kane energy 2|p|²/m is under 0.01 eV. No transition at that point up to 3.0 eV higher has a mean Kane energy of 1 eV.", "Some polarisation reaches 1 per μm at 4.03 eV, and at 4.12 eV all of them do, a spread of 0.09 eV. The first polarisation lies along b and the last at 15° from a, 90° apart.", "Up to 11 eV, the mean ε₂, smoothed by 0.1 eV, has a peak of 0.61 at 4.3 eV.", "The shift exceeds the gap that it corrects, so the strength of the absorption near the edge is uncertain. Where that absorption is strong, the index is uncertain too, even at long wavelengths. In a magnet one shift for all transitions is crude, and those within an ion's own shell, which colour many such crystals, are missing.", "The remaining notes are on the crystal's structure and ground state.", "Without a U, the gap in r²SCAN of a compound with moments on an open d shell can be several times too narrow."]}, "run_times": {"this_property": ["HSE06 single point with band energies (52 atoms, 18 k-points, bands at 5 k-points, spin-polarised): 3.9 min on 32 vCPUs (AMD EPYC).", "r²SCAN single point with independent-particle optics, 2 runs (52 atoms, 64 k-points, spin-polarised): 2.5 min (1 k-point for the optics, 111 empty bands) and 85 min (180 empty bands, k·p interpolation between the k-points) on 16 vCPUs (AMD EPYC).", "Together these used 26 vCPU-hours."]}}